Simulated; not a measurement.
{"formula": "Mg3TeO6", "space_group": "R3", "property": "point defect", "of": {"defect": "Mg vacancy", "site": ["Mg", "3a", 0, 0, 0.4938]}, "method": {"name": "r²SCAN supercell at one k-point, searched from several starting structures in PBEsol, corrected for its size, and set against HSE06's band edges", "program": "VASP 6.6.1, with our DFT code for the band edges and the permittivity, and pydefect 0.10.1 for the correction", "known_error": "This sort of defect wasn't checked systematically, but donors' levels deeper than 0.1 eV were 0.4 eV from measured ones on average, and anion vacancies' 0.6 eV, and localised holes were up to 0.8 eV too deep; formation energies were 0.5 eV off for Schottky and Frenkel pairs, nearly all in halides, and a like calculation of neutral oxygen vacancies was 0.8 eV off."}, "notes": ["At a charge of 0 or above, the vacancy's holes can bond the anions around it in many ways. So further starting structures brought those anions together, or moved one towards the empty site. The most promising new structures, if any, were also relaxed in r²SCAN, and count where it finds them clearly lower. A still lower one isn't ruled out.", "The remaining notes are on the crystal's structure and ground state.", "The gap in r²SCAN is typically 20 to 30% too narrow, by our tests."], "caution": "Some of these results are doubtful; see the notes after them.", "structure": {"cell": {"a": 5.146, "c": 13.839}, "sites": [["Mg", "3a", 0, 0, 0], ["Mg", "3a", 0, 0, 0.2104], ["Mg", "3a", 0, 0, 0.4938], ["Te", "3a", 0, 0, 0.6991], ["O", "9b", 0.0352, 0.6983, 0.7698], ["O", "9b", 0.0451, 0.372, 0.2761]], "relaxed_in": "r²SCAN", "starting_structure": "a calculated one from the Open Quantum Materials Database"}, "values": {"host_band_gap_eV": 5.04, "stable_charges": null, "transition_levels": [{"charges": "0/-1", "above_valence_band_eV": null, "below_conduction_band_eV": null}, {"charges": "-1/-2", "above_valence_band_eV": 2.5, "below_conduction_band_eV": 2.54, "kind": "hole localised at the defect"}], "formation_energy_with_fermi_level_at_valence_band_top_eV": {"+2": 2.51, "0": null, "-1": 5.57, "-2": 8.07}, "formation_energy_with_fermi_level_in_mid_gap_eV": 3.03, "growth_for_these_energies": {"favours_the_defect": "most", "chemical_potentials_from_elements_at_0_K_eV": {"Mg": -5.16}, "in_equilibrium_with": ["O₂ gas at 1000 K and 1 bar", "solid Mg₂Te₃O₈ from the Materials Project"]}, "opposite_growth": {"chemical_potentials_from_elements_at_0_K_eV": {"Mg": -4.14}, "in_equilibrium_with": ["elemental Te", "solid MgO from the Materials Project"], "adds_to_formation_energy_eV": 1.02}, "unpaired_electrons": {"-1": 1, "-2": 0}, "capture_of_a_carrier": {"charge_before": -1, "captures": "electron", "zero_phonon_line_eV": 2.54, "relaxation_energy_eV": 1.25, "mean_phonon_energy_meV": 62, "huang_rhys_factor": 20.1, "classical_barrier_to_nonradiative_capture_eV": 0.33, "emission_peak_if_radiative_eV": 1.29, "emission_width_at_300_K_eV": 0.72}}, "ground_state": {"method": "r²SCAN", "program": "our DFT code", "energy_above_hull_meV_per_atom": 10, "magnetic_order": "none"}, "notes_on_the_results": {"notes": ["Charges from +4 to −2 were calculated, in a supercell of 80 atoms whose images lie 10.3 Å apart. There, at one mean-value k-point, away from Γ, VASP relaxed 51 defect structures with PBEsol, and then, with r²SCAN, the best at each charge that the defect held. A relaxation stops, often at its first step in the second functional, once it is predicted to gain under 4 meV more in the first or 8 meV in the second, and that gain is counted. One that runs out of steps may have up to 50 meV left. The size correction (after Kumagai and Oba) uses a static permittivity of 8.3 to 10.4 by axis. Of three sites it is on the one that is lowest at a charge of −2, by 0.35 and 0.40 eV in PBEsol. Its other charges were started only there, and on another site its levels may differ.", "Aligned by the mean electrostatic potential, HSE06's valence-band top lies 0.87 eV below r²SCAN's, and its conduction-band bottom 0.28 eV above r²SCAN's, whose gap is 3.89 eV with the supercell's settings. These values leave out spin–orbit coupling, which hardly changes the ground state's gap. Unless it is said below, a deep level stays put while those edges move, so its depth changes by that edge's shift.", "The level (0/−1) isn't given: a further hole may well be held like the one before it, but this method can't show how deeply. At the level (−1/−2) the hole is localised on a single O (one with 2 Mg and 1 Te neighbours). Its energy is taken from the orbital that it empties, in the distorted cell with that orbital filled, since r²SCAN would spread it out, and moves with the valence-band top from r²SCAN to HSE06.", "At a charge of −2, its 6 nearest O (at first 2.05 to 2.19 Å away) move about 0.15 Å outwards. At a charge of +2, one O atom nearby moves 2.0 Å, into the empty site, and then has 2 O at 1.43 to 1.49 Å. At a charge of −1 the defect has the localised hole. 81% of its orbital is on one O. The O's bond to Te, of 1.89 Å, lengthens by 0.15 Å, and its 2 bonds to Mg, of 1.95 Å, lengthen by between 0.09 and 0.11 Å.", "At a charge of −1 the defect can capture an electron from the conduction-band bottom, which frees 2.54 eV. The atoms then move, by 1.9 amu^½ Å in mass-weighted distance, and give 1.25 eV to phonons, so the emission peaks at 1.29 eV. Of that relaxation, 0.35 eV is the correction for the cell's size, mostly for the ions' polarisation beyond it. The motion and its forces are only those within the cell. By the forces that set off that motion, the phonons' mean energy is 62 meV, and so the Huang–Rhys factor is 20. That makes the band 0.66 eV wide at half its height in the cold, and 0.72 eV at 300 K. The two states' parabolas cross 0.33 eV up, which is the classical barrier to capture without light. Any error in HSE06's gap passes into these energies. Stiff modes rule the phonons' mean energy, so the Huang–Rhys factor is a lower bound. The electron is taken from its band's edge, though by this method it first traps itself in this crystal, by 0.63 eV, which would lower the zero-phonon line by as much. In our tests in GaN, this method's emission peaks were 0.15 to 0.9 eV too low.", "These further numbers aren't settled. A state at a charge of 0 isn't counted, since this method can't put a further, loosely held hole on the same footing as the trapped first one. If it is counted, then by r²SCAN's own states, at +4, +3, +2, +1, 0, −1 and −2, without the trapped one, (+1/0) lies 1.20 eV above the valence-band top, and (0/−1) lies 1.37 eV above the valence-band top.", "By this method a hole also traps itself in the perfect crystal, by 0.99 eV, so no more than the rest of its depth binds it to the defect. Whether a charge more positive than 0 is stable isn't known, since that turns on an energy that this method can't give.", "These numbers aren't settled, and are only for information. The charges that came out stable are +2, −1 and −2. With the Fermi level at the valence-band top, the formation energy came out at 2.69 eV at a charge of +3, 3.61 eV at +1 and 5.32 eV or less at 0. A bound isn't a run's energy, but that of the next charge with a weakly bound carrier added. Counted from the valence-band top, the runs put the level (+2/−1) at 1.02 eV.", "O₂ is taken as no richer than at 1000 K and 1 bar, and all else is at 0 K. With the Fermi level less than 1.00 eV below the conduction-band bottom its energy is below zero, so it would form until it had pushed the Fermi level back.", "Only the nearest neighbours are listed, so longer bonds may be left out. HSE06 often makes so wide a gap too narrow, by a few tenths of an eV or, in the widest, by over 2 eV, so levels may lie further from one edge or both than is given, and one just inside the true gap may be missed. The edges' error also passes into the formation energies of charged states, and of those with a shallow or localised carrier.", "The remaining notes are on the crystal's structure and ground state.", "The crystal lies 10 meV per atom above another structure of this formula, one from the Materials Project in space group R-3."]}, "run_times": {"this_property": ["Our DFT code, r²SCAN single point (10 atoms, 98 k-points): 8 s on 4 vCPUs (Intel Xeon).", "Our DFT code, HSE06 single point with band energies (10 atoms, 4×4×4 k-mesh, bands at 2 k-points): 26 s on 16 vCPUs (Intel Xeon).", "Our DFT code, r²SCAN single point with band energies (10 atoms, 6×6×6 k-mesh, bands at 4 k-points): 10 s on 4 vCPUs (Intel Xeon).", "Our DFT code, r²SCAN DFPT Γ-point phonons, permittivity and Born charges with their ground state (10 atoms, 98 k-points, further k-points of its own for the field's response): 26 s on 16 vCPUs (Intel Xeon).", "pydefect, finite-size charge corrections, 58 runs: 2 to 4 s each on 4 vCPUs, summing to 2.2 min.", "Its runs, timed or not, include those on the perfect crystal, and any on an element, but not those behind its hull of competing phases."]}}